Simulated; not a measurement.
{"formula": "Sr3Fe2CmO8", "space_group": "Amm2", "property": "effective masses", "method": {"name": "r²SCAN+U without spin–orbit coupling or phonons, as the bare bands' conductivity masses, averaged over each edge's carriers at 300 K", "program": "The DFT code and BoltzTraP2 26.3.1"}, "notes": ["A carrier's mass is the harmonic mean over directions.", "The distance to the next band is the least at one k-point, among the states within 0.1 eV of the edge.", "The moments are held in their order, which a real crystal may have lost at 300 K. Another order, even of nearly the same energy, can halve or double a heavy mass.", "Values are capped at 50 mₑ. A heavier mass is only rough, and the interpolation's noise can make it far too light.", "These masses can depend strongly on the U, and with the same U two codes differed by a quarter in one of our tests. Real carriers in such a crystal may hop as small polarons, which are left out.", "In reality an actinide's 5f bands are much changed by spin–orbit coupling and by correlation, which are left out, so the figures for any edge that is made of them are only a rough guide.", "The remaining notes are on the crystal's structure and ground state.", "Nearly all the compounds of Cm from which the hull is built are copies of like elements' compounds, so a missing competing phase is likelier than usual.", "In our tests on oxides, the gap in r²SCAN with a U missed measured ones by 0.5 eV on average, and was about as often too wide as too narrow.", "r²SCAN+U can choose the wrong magnetic order, or give one to a crystal that really has none."], "caution": "Some of these results are doubtful; see the notes after them.", "structure": {"cell": {"a": 5.406, "b": 5.396, "c": 12.675}, "sites": [["Sr", "2a", 0, 0, 0], ["Sr", "2a", 0, 0, 0.2911], ["Sr", "2b", 0.5, 0, 0.5], ["Fe", "2a", 0, 0, 0.6421], ["Fe", "2b", 0.5, 0, 0.1487], ["Cm", "2b", 0.5, 0, 0.786], ["O", "2a", 0, 0, 0.4875], ["O", "2a", 0, 0, 0.8045], ["O", "2b", 0.5, 0, 0.3099], ["O", "2b", 0.5, 0, 0.9641], ["O", "8f", 0.2586, 0.2519, 0.6481]], "relaxed_in": "r²SCAN+U (U = 2.5 eV on Fe)", "starting_structure": "a guess, made by putting other elements into another crystal's structure, with its cell estimated from like compounds, by learned potentials and a fit to DFT's volumes"}, "values": {"electron_mass_mₑ": 0.32, "electron_masses_by_direction_mₑ": {"along b": 0.14, "along a": 0.41, "along c": "over 50"}, "electron_density_of_states_mass_mₑ": 0.83, "effective_density_of_conduction_states_at_300_K_per_cm3": 1.9e+19, "distance_to_the_next_conduction_band_of_its_spin_eV": 1.58, "hole_mass_mₑ": 4.4, "hole_masses_by_direction_mₑ": {"along b": 2.8, "along a": 3.2, "along c": "over 50"}, "hole_density_of_states_mass_mₑ": 5.7, "effective_density_of_valence_states_at_300_K_per_cm3": 3.4e+20, "distance_to_the_next_valence_band_of_its_spin_eV": 0.31}, "ground_state": {"method": "r²SCAN+U", "program": "dft", "energy_above_hull_meV_per_atom": 18, "magnetic_order": "antiferromagnetic", "kind_of_order_is_decided_in_this_method": false}, "notes_on_the_results": {"notes": ["Electrons: 0.14 mₑ along b, 0.41 along a and 7000 along c, with a harmonic mean of 0.32. Their density-of-states mass, with all bands and valleys, is 0.83 mₑ. At the edge's own wavevector, the next band of its spin lies 1.74 eV higher. Among the states within 0.1 eV of the edge, that vertical distance falls to about 1.58 eV.", "Holes: 2.75 mₑ along b, 3.22 along a and 76 along c, with a harmonic mean of 4.36. Their density-of-states mass, with all bands and valleys, is 5.72 mₑ. At the edge's own wavevector, the next band of its spin lies 0.42 eV lower. Among the states within 0.1 eV of the edge, that vertical distance falls to about 0.31 eV.", "The gap of these bands, 0.24 eV, is well under HSE06's, 1.01, so a light band's mass is probably too light.", "The real crystal may be a metal, without these band edges.", "The magnetic cell is twice as large as the crystal's primitive cell. That folds the bands, so the next band can be the same one, brought from another wavevector.", "The remaining notes are on the crystal's structure and ground state.", "The magnetic order is undecided, since the lowest states are too close to rank with confidence."], "on_the_method": {"known_error": "We have no test on magnets or on bands as narrow as its holes', whose masses depend strongly on the functional and the U, and whose real carriers often hop as small polarons."}}, "run_times": {"this_property": ["r²SCAN+U single point with band energies, 7 runs (28 atoms, 100 k-points, spin-polarised): from 57 s (bands at 1 k-point) to 13 min (bands at 244 k-points) on 16 vCPUs (Intel Xeon), summing to 55 min.", "BoltzTraP2, band interpolation and Boltzmann transport (28 atoms, 8 bands, 742 irreducible k-points): 18 s on 4 vCPUs (AMD EPYC).", "Together these used 15 vCPU-hours."]}}